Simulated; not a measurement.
{"formula": "In2O3", "space_group": "Pbcn", "property": "point defect", "of": {"defect": "Zn on In's site"}, "method": {"name": "HSE06 supercell at one k-point, with the atoms held where r²SCAN left them after a search in PBEsol, and corrected for its size", "program": "VASP 6.6.1, with our DFT code for the band gap and the permittivities, and pydefect 0.10.1 for the correction", "known_error": "Only two deep acceptors' levels were checked, which were 0.06 and 0.13 eV deeper than measured."}, "notes": ["Charges from +3 to −1 were calculated, in a supercell of 80 atoms whose images lie 11.0 Å apart. There, at one mean-value k-point, away from Γ, VASP relaxed 17 defect structures with PBEsol, and then, with r²SCAN, the best at each charge that the defect held. A relaxation stops, often at its first step in the second functional, once it is predicted to gain under 4 meV more in the first or 8 meV in the second, and that gain is counted. One that runs out of steps may have up to 50 meV left. The size correction (after Kumagai and Oba) uses a static permittivity of 12.1 to 15.0 by axis.", "This Zn has no valence electron left to give once the defect's charge is −1, so at +1 the further holes are on the host's atoms. Only the nearest neighbours are listed, so longer bonds may be left out.", "The remaining notes are on the crystal's structure and ground state.", "The gap of an oxide of Zn, Cd, In or tetravalent Sn in r²SCAN is often half the real one."], "caution": "Some of these results are doubtful; see the notes after them.", "values": {"host_band_gap_eV": 2.48, "stable_charges": [2, 1, -1], "transition_levels": [{"charges": "+2/+1", "above_valence_band_eV": 0.15, "below_conduction_band_eV": 2.33}, {"charges": "+1/-1", "above_valence_band_eV": 1.11, "below_conduction_band_eV": 1.36}]}, "structure": {"cell": {"a": 7.974, "b": 5.516, "c": 5.611}, "sites": [["In", "8d", 0.1146, 0.2475, 0.0288], ["O", "4c", 0, 0.9573, 0.25], ["O", "8d", 0.1508, 0.3903, 0.3955]], "relaxed_in": "r²SCAN", "starting_structure": "a calculated one from the Materials Project"}, "ground_state": {"method": "r²SCAN", "program": "our DFT code", "energy_above_hull_meV_per_atom": 39, "magnetic_order": "none"}, "notes_on_the_results": {"notes": ["VASP then ran HSE06 on five of the defect's structures and on the perfect cell, with the atoms held. Those are the states that were stable in r²SCAN or might become so, and the hybrid hasn't tested any other charge. The valence-band top is the perfect cell's highest level, moved by r²SCAN's step from its k-point to the true top, and the gap of 2.5 eV is HSE06's by our DFT code.", "As the Fermi level rises through the gap, the defect's charge goes from +2 to +1, then −1. (+2/+1) lies 0.15 eV above the valence-band top and 2.33 eV below the conduction-band bottom. (+1/−1) lies 1.11 eV above the valence-band top and 1.36 eV below the conduction-band bottom. It takes more than one electron at once (negative U), and there the charge 0 lies 0.45 eV higher.", "Counting from the valence-band top, the study from r²SCAN's energies, in the same gap, has (+2/+1) at 0.64 eV; (+1/0) at 0.95 eV; (0/−1) at 1.15 eV.", "At a charge of −1, it has 6 O at 2.06 to 2.34 Å, where In had 6 O at 2.14 to 2.30 Å. At a charge of +1, it has 6 O at 2.00 to 2.31 Å, where In had 6 O at 2.14 to 2.30 Å, and lies 0.4 Å off the site, and one O atom has moved 0.9 Å off its site, and two O have formed a bond of 1.52 Å. At a charge of +2, with one unpaired electron and 67% of the atoms' spin on four O, it has 6 O at 1.97 to 2.35 Å, where In had 6 O at 2.14 to 2.30 Å, and lies 0.4 Å off the site, and one O atom has moved 1.0 Å off its site, and two O have formed a bond of 1.50 Å.", "At a charge of +2, HSE06 leaves a force of 0.8 eV/Å, net of any in the perfect cell, on an atom, so that state might gain up to some tenths of an eV by relaxing.", "That near the valence-band top, and at so high a charge, (+2/+1) may not lie in the gap at all, given the error of the correction for the cell's size.", "HSE06 often makes so wide a gap too narrow, by a few tenths of an eV or, in the widest, by over 2 eV, so levels may lie further from one edge or both than is given, and one just inside the true gap may be missed.", "The remaining notes are on the crystal's structure and ground state.", "The crystal lies 39 meV per atom above another structure of this formula, a measured one (COD 2310009) in space group Ia-3."]}, "run_times": {"this_property": ["Our DFT code, r²SCAN single point (20 atoms, 36 k-points): 10 s on 4 vCPUs (AMD EPYC).", "Our DFT code, HSE06 single point with band energies (20 atoms, 32 k-points, bands at 2 k-points): 2.6 min on 16 vCPUs (Intel Xeon).", "Our DFT code, r²SCAN single point with band energies (20 atoms, 90 k-points, bands at 4 k-points): 10 s on 4 vCPUs (AMD EPYC).", "Our DFT code, r²SCAN DFPT Γ-point phonons, permittivity and Born charges with their ground state (20 atoms, 72 k-points, further k-points of its own for the field's response): 2.3 min on 16 vCPUs (AMD EPYC).", "pydefect, finite-size charge corrections, 28 runs: 2 to 4 s each on 4 vCPUs, summing to 67 s.", "Its runs, timed or not, include those on the perfect crystal, and the semilocal search for the defect's structures."]}}